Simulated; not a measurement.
{"formula": "Tl2ErInI6", "space_group": "R3", "property": "effective masses", "method": {"name": "r²SCAN+rVV10 without spin–orbit coupling or phonons, as the bare bands' conductivity masses, averaged over each edge's carriers at 300 K", "program": "Our DFT code and BoltzTraP2 26.3.1", "known_error": "We have no test with 4f electrons in the core, and in our tests against HSE06 with spin–orbit coupling, r²SCAN's mean masses were 8% off for the electrons of 12 semiconductors and 13% off for the holes of nine, which were mostly too light."}, "notes": ["A carrier's mass is the harmonic mean over directions.", "The distance to the next band is the least at one k-point, among the states within 0.1 eV of the edge.", "Spin–orbit coupling on its heavy atoms can change the masses markedly.", "Real 4f levels, which are left out, can lie within the gap, and then take the place of a band edge.", "Coordinates of k are in the reciprocal axes of the conventional cell.", "The remaining notes are on the crystal's structure and ground state.", "Er is calculated as trivalent, with its 4f electrons held in the core, so their moment and levels are left out. Its PAW file is pslibrary's, regenerated with an added f projector that was set by agreement with VASP.", "The gap in r²SCAN+rVV10 is usually too narrow, but the 4f levels that are left out, above all Pr's and Tb's, can really lie inside a wide gap, and make the real one narrower still.", "With spin–orbit coupling a gap in r²SCAN+rVV10 is usually too narrow, so it needn't be nearer the real one than the gap without.", "The ground state's values with spin–orbit coupling are our DFT code's without it, plus the changes that VASP finds in r²SCAN, since our DFT code can't add it with our PAW files that hold 4f electrons in the core."], "caution": "The crystal's structure or ground state is in some doubt; see the notes after the results.", "structure": {"cell": {"a": 8.572, "c": 20.699}, "sites": [["Tl", "3a", 0, 0, 0], ["Tl", "3a", 0, 0, 0.4784], ["Er", "3a", 0, 0, 0.6909], ["In", "3a", 0, 0, 0.2011], ["I", "9b", 0.0233, 0.404, 0.4378], ["I", "9b", 0.0613, 0.6828, 0.2702]], "relaxed_in": "r²SCAN+rVV10", "starting_structure": "a calculated one from the Alexandria database"}, "values": {"electron_mass_mₑ": 1.7, "electron_masses_by_direction_mₑ": {"in the ab plane": 2.1, "along c": 1.1}, "electron_density_of_states_mass_mₑ": 4.1, "effective_density_of_conduction_states_at_300_K_per_cm3": 2.1e+20, "conduction_bottom_at": "zone-boundary point k = (0.5, 0, 0.5)", "distance_to_the_next_conduction_band_eV": 0.1, "hole_mass_mₑ": 0.91, "hole_masses_by_direction_mₑ": {"in the ab plane": 0.69, "along c": 2.6}, "hole_density_of_states_mass_mₑ": 0.94, "effective_density_of_valence_states_at_300_K_per_cm3": 2.3e+19, "valence_top_at": "zone-boundary point k = (0, 0, 1.5)", "distance_to_the_next_valence_band_eV": 0.71}, "ground_state": {"method": "r²SCAN+rVV10", "program": "our DFT code", "energy_above_hull_meV_per_atom": 50, "magnetic_order_without_4f_moments": "none"}, "notes_on_the_results": {"notes": ["The remaining notes are on the crystal's structure and ground state.", "The ground state's band edges weren't searched for again with spin–orbit coupling, so its gap with that may be too wide."]}, "run_times": {"this_property": ["Our DFT code, r²SCAN+rVV10 single point with band energies, 2 runs (10 atoms, 3×3×3 k-mesh): 9 s (bands at 1 k-point) and 36 s (bands at 23 k-points) on 4 vCPUs (Intel Xeon).", "Our DFT code, r²SCAN+rVV10 single point with band energies, 4 runs (10 atoms, 3×3×3 k-mesh): from 18 s (bands at 265 k-points) to 65 s (bands at 320 k-points) on 16 vCPUs, summing to 2.3 min.", "BoltzTraP2, band interpolation and Boltzmann transport (10 atoms, 5 bands, 437 irreducible k-points): 3 s on 4 vCPUs (AMD EPYC).", "Together these used 41 vCPU-minutes."]}}